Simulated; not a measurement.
{"molecule": "ReF5", "what": "How rhenium pentafluoride ionises, takes up an electron and breaks into ions, in the gas", "formula": "F5Re", "about": "Each species is calculated as one molecule in vacuum, in its lowest form found. Molecules are chosen to fill series, and some have never been made.", "series": ["The ions of MF5, in the gas", "The ions of ReX5, in the gas", "The ions of ReFₙ, in the gas", "Ions by the loss of F from MF5, in the gas", "Ions by the loss of X from ReX5, in the gas", "Ions by the loss of F from ReFₙ, in the gas"], "method": {"program": "PySCF 2.15.1, with density fitting. Our own code converges most of its orbitals, by direct minimisation, moves the atoms, and does some of its sums in a faster order.", "structures": "Relaxed in ωB97X-D3(BJ) and def2-TZVP (def2-SVP on C and H past 12 atoms), with core potentials beyond Kr, and with diffuse s and p functions for an anion. Differences of its forces gave the harmonic vibrations. Hirshfeld's charges and spins rest on spherical, spin-restricted Hartree–Fock atoms in their ground configurations, with fractional fillings.", "search": "A neutral's shapes, conformers and spins were searched with the learned potential OrbMol-v2, and then with DFT. Each ion was relaxed in its likely spins, first in def2-SVP, from the neutral's structure, from forms that the potential proposed and, with up to 8 atoms, from stretched and bent ones. It's the lowest form that any start reached, even if its bonds changed. Other isomers weren't searched for, and may lie lower.", "energies": "Differences of single points on those structures, with all electrons and scalar relativity (X2C), in x2c-TZVPPall with diffuse s, p and d functions (on H, x2c-TZVPall with a diffuse s). Each electronic state is the lowest found in ωB97X-D3(BJ), and the other methods start from it. Open shells are unrestricted, and so is a singlet where that was found to lower it. The main method is ωB97M-V, whose VV10 term is added after convergence, and B2GP-PLYP is a double hybrid. Each species has the spin that is lowest in ωB97M-V, unless all three other functionals put another lower. PBE0, and r²SCAN more so, tend to spread a hole or an extra electron too widely, which makes such ions too stable. An anion counts only if it holds its electron, in ωB97M-V and at its own structure, since the energy of one that doesn't depends on the basis.", "CCSD(T)": "On BHandHLYP's determinant of the same state, in x2c-QZVPPall with diffuse s to f functions (on H, x2c-TZVPPall with diffuse s and p). The empty orbitals are cut to the natural ones with fillings over about 10⁻⁴, and MP2 adds the rest. The valence is correlated, with the outer core of groups 1 to 12 and the filled d shell of groups 13 and 14. It isn't extrapolated to a complete basis.", "shared_terms": "Every method's value includes the same spin–orbit shift, from two-component X2C with Boettger's screening, in a split-valence basis, with 30% exact and 70% non-collinear Slater exchange, whose spin part is scaled where a transition metal's spin would otherwise change. In tests that scaling itself lowered a state by up to 0.14 eV (2% of an ionisation energy), and which states had it isn't recorded. The shift can also miss much of a degenerate level's lowering, which matters most in small radicals of heavy metals. Adiabatic values and thresholds are for 0 K, with the same unscaled zero-point energies. Vertical ones have none. An affinity is positive where the anion lies below the neutral.", "neutrals_whose_search_was_refined_in_PBE0-D3(BJ)_in_dft": ["ReF5", "ReF4"]}, "checks_against_measurements": ["On 24 measured vertical ionisation energies of transition metals' compounds (d⁰ and d¹⁰ halides and oxides, metallocenes and two carbonyls), ωB97M-V is off by a mean of 0.22 eV (2.3%), which passes the limit of 5% that was set beforehand, as do its trends. It had no case like this one, so this counts as unchecked.", "On 23 measured adiabatic ionisation energies of transition metals' compounds (small oxides, carbonyls, Cp compounds and three monofluorides), ωB97M-V is off by a mean of 0.22 eV (2.9%), which passes the limit of 5% that was set beforehand, as do its trends. It had no case like this one, so this counts as unchecked.", "On 36 measured adiabatic electron affinities of transition metals' compounds (mostly oxides and carbonyls, with only two halides), ωB97M-V is off by a mean of 0.20 eV (9.8%), which passes the limit of 12% that was set beforehand, as do its trends. It had no case like this one, so this counts as unchecked.", "On 14 measured vertical detachment energies (two thirds of them of metal halides' closed-shell anions), ωB97M-V is off by a mean of 0.13 eV (2.7%), but that is too few to judge. It gave no value for 1 more. Its mean signed error is -2.0%, and its largest is 0.22 eV. Its differences between related molecules are 17% off, and 5 of the 5 that are clearly not zero have the right sign. The other methods' mean errors are PBE0-D3(BJ) 11.1% on 14, r²SCAN-D4 15.0% on 14, B2GP-PLYP-D3(BJ) 5.4% on 14, CCSD(T) 1.2% on 14.", "On 16 measured thresholds of dissociative ionisation (of halomethanes, three hydrides and three carbonyls), ωB97M-V is off by a mean of 0.25 eV (2.1%), which passes the limit of 3% that was set beforehand, as do its trends. It had no case like this one, so this counts as unchecked.", "Vertical affinities and the other thresholds have no check of their own."], "check_of_the_search": "120 of these molecules, of up to 25 atoms, were drawn at random and calculated again from other starts, with twice the search. Of 63 main-group ones, 59 kept their ionisation energies and adiabatic affinity within 0.05 eV (about 0.5% of an ionisation energy), and in 1 a value changed by over 0.2 eV or only one search found the ion. Of 57 with a transition metal, 54 kept their ionisation energies and adiabatic affinity within 0.05 eV (about 0.5% of an ionisation energy), and in none a value changed by over 0.2 eV or only one search found the ion.", "check_in_a_second_code": "Psi4 1.11 repeated ωB97M-V's single points for 56 small molecules drawn at random, from its own first guess and with no search for the electronic state. Of 99 adiabatic ionisation energies and affinities, 88 agree within 0.02 eV (about 0.2% of an ionisation energy, or 1% of an affinity), and 9 differ by over 0.1 eV. In 8 of those Psi4's total energies are the higher, as they would be if it stopped in a higher state. The median difference is 0.3 meV. ", "doubts": ["Some of these results are doubtful; see the notes after them."], "ionisation": {"vertical_ionisation_energy": {"eV": {"ωB97M-V": 10.86, "PBE0-D3(BJ)": 10.66, "r²SCAN-D4": 10.17, "B2GP-PLYP-D3(BJ)": 10.52, "CCSD(T)": 10.7}, "agreement": "They agree on its sign, and span 0.69 eV (6% of ωB97M-V's).", "of_which_eV": {"spin–orbit": -0.08}}, "adiabatic_ionisation_energy": {"eV": {"ωB97M-V": 10.43, "PBE0-D3(BJ)": 10.23, "r²SCAN-D4": 9.87, "B2GP-PLYP-D3(BJ)": 10.22, "CCSD(T)": 10.4}, "agreement": "They agree on its sign, and span 0.56 eV (5% of ωB97M-V's).", "of_which_eV": {"zero-point": 0.03, "spin–orbit": -0.05}}, "the_ion's_relaxation_from_the_neutral's_structure_in_ωB97M-V_eV": -0.49, "the_orbital_that_is_emptied_in_ωB97M-V": {"percent_on": {"Re 5d": 61, "F 2p": 35}, "rms_radius_Å": 1.4, "without_that_electron_it_is_a": "doublet"}}, "attachment": {"vertical_electron_affinity": {"eV": {"ωB97M-V": 2.19, "PBE0-D3(BJ)": 2.07, "r²SCAN-D4": 1.77, "B2GP-PLYP-D3(BJ)": 2.09, "CCSD(T)": 2.19}, "agreement": "They agree on its sign, and span 0.42 eV (19% of ωB97M-V's).", "of_which_eV": {"spin–orbit": 0.28}}, "adiabatic_electron_affinity": {"eV": {"ωB97M-V": 3.36, "PBE0-D3(BJ)": 3.2, "r²SCAN-D4": 3.01, "B2GP-PLYP-D3(BJ)": 3.28, "CCSD(T)": 3.43}, "agreement": "They agree on its sign, and span 0.42 eV (13% of ωB97M-V's).", "of_which_eV": {"zero-point": 0.04, "spin–orbit": -0.03}}, "anion's_vertical_detachment_energy": {"eV": {"ωB97M-V": 4.22, "PBE0-D3(BJ)": 4.04, "r²SCAN-D4": 3.63, "B2GP-PLYP-D3(BJ)": 4.06, "CCSD(T)": 4.21}, "agreement": "They agree on its sign, and span 0.59 eV (14% of ωB97M-V's).", "of_which_eV": {"spin–orbit": -0.07}}, "the_ion's_relaxation_from_the_neutral's_structure_in_ωB97M-V_eV": -1.44, "the_extra_electron's_orbital_in_the_relaxed_anion_in_ωB97M-V": {"percent_on": {"Re 5d": 66, "F 2p": 30, "beyond the free atoms' filled and partly filled shells": 4}, "rms_radius_Å": 1.4, "without_that_electron_it_is_a": "triplet"}}, "breaking": {"a_threshold_is": "The least energy that an electron has to bring, for two parts at rest in their lowest forms. An ion can appear later than that, since no barrier or rate of breaking is calculated, and attachment happens only at the molecule's resonances, which aren't calculated either. A negative threshold means that the step gives out energy. To break a bond into neutrals or an ion pair, an electron usually has to excite the molecule first, which can take several eV more than the energy given. Only the breaks that are listed were calculated, and another, such as one within a ligand or the loss of H2 or HX, may need less.", "breaks": [{"parts": [{"species": "ReF4", "name": "rhenium tetrafluoride", "spins": {"ReF4": "quartet", "ReF4⁺": "triplet", "ReF4⁻": "triplet"}, "in_ωB97M-V_eV": {"adiabatic ionisation energy": 9.81, "adiabatic electron affinity": 3.14}}, {"species": "F", "name": "fluorine atom", "spins": {"F": "doublet", "F⁺": "triplet", "F⁻": "singlet"}, "in_ωB97M-V_eV": {"adiabatic ionisation energy": 17.43, "adiabatic electron affinity": 3.34}}], "thresholds": [{"bond dissociation energy at 0 K": "ReF5 → ReF4 + F", "eV": {"ωB97M-V": 4.05, "PBE0-D3(BJ)": 3.98, "r²SCAN-D4": 4.25, "B2GP-PLYP-D3(BJ)": 4.07, "CCSD(T)": 3.98}, "agreement": "They agree on its sign, and span 0.27 eV (7% of ωB97M-V's).", "of_which_eV": {"zero-point": -0.07, "spin–orbit": 0.03}}, {"dissociative ionisation": "e⁻ + ReF5 → ReF4⁺ + F + 2 e⁻", "eV": {"ωB97M-V": 13.86, "PBE0-D3(BJ)": 13.72, "r²SCAN-D4": 13.81, "B2GP-PLYP-D3(BJ)": 13.8, "CCSD(T)": 13.88}, "agreement": "They agree on its sign, and span 0.16 eV (1% of ωB97M-V's).", "of_which_eV": {"zero-point": -0.08, "spin–orbit": 0.0}, "dissociation_energy_of_ReF5⁺_into_these_in_ωB97M-V_eV": 3.43}, {"dissociative ionisation": "e⁻ + ReF5 → ReF4 + F⁺ + 2 e⁻", "eV": {"ωB97M-V": 21.48, "PBE0-D3(BJ)": 21.41, "r²SCAN-D4": 21.78, "B2GP-PLYP-D3(BJ)": 21.43, "CCSD(T)": 21.3}, "agreement": "They agree on its sign, and span 0.48 eV (2% of ωB97M-V's).", "of_which_eV": {"zero-point": -0.07, "spin–orbit": 0.03}, "dissociation_energy_of_ReF5⁺_into_these_in_ωB97M-V_eV": 11.05}, {"dissociative attachment": "e⁻ + ReF5 → ReF4⁻ + F", "eV": {"ωB97M-V": 0.91, "PBE0-D3(BJ)": 1.09, "r²SCAN-D4": 1.4, "B2GP-PLYP-D3(BJ)": 0.98, "CCSD(T)": 0.84}, "agreement": "They agree on its sign, and span 0.56 eV (62% of ωB97M-V's).", "of_which_eV": {"zero-point": -0.09, "spin–orbit": -0.16}, "dissociation_energy_of_ReF5⁻_into_these_in_ωB97M-V_eV": 4.28}, {"dissociative attachment": "e⁻ + ReF5 → ReF4 + F⁻", "eV": {"ωB97M-V": 0.71, "PBE0-D3(BJ)": 0.76, "r²SCAN-D4": 0.97, "B2GP-PLYP-D3(BJ)": 0.71, "CCSD(T)": 0.63}, "agreement": "They agree on its sign, and span 0.34 eV (48% of ωB97M-V's).", "of_which_eV": {"zero-point": -0.07, "spin–orbit": 0.03}, "dissociation_energy_of_ReF5⁻_into_these_in_ωB97M-V_eV": 4.08}, {"ion pair": "e⁻ + ReF5 → ReF4⁺ + F⁻ + e⁻", "eV": {"ωB97M-V": 10.53, "PBE0-D3(BJ)": 10.5, "r²SCAN-D4": 10.53, "B2GP-PLYP-D3(BJ)": 10.45, "CCSD(T)": 10.54}, "agreement": "They agree on its sign, and span 0.09 eV (1% of ωB97M-V's).", "of_which_eV": {"zero-point": -0.08, "spin–orbit": 0.0}}]}], "notes": ["In ωB97M-V the lowest dissociative ionisation here is e⁻ + ReF5 → ReF4⁺ + F + 2 e⁻, at 13.86 eV. It's the lowest in the other methods too.", "In ωB97M-V the lowest dissociative attachment here is e⁻ + ReF5 → ReF4 + F⁻, at 0.71 eV. It's the lowest in the other methods too."]}, "structures": [{"species": "ReF5", "spin": "triplet", "⟨S²⟩_in_ωB97M-V": 2.01, "spins_relaxed": ["singlet", "triplet"], "electronic_energies_of_other_low_spins_over_this_one_eV": {"singlet": {"ωB97M-V": 0.37, "PBE0-D3(BJ)": 0.37, "r²SCAN-D4": 0.36, "B2GP-PLYP-D3(BJ)": 0.39, "note": "This is a mixture of spins (⟨S²⟩ is 1.00 in ωB97M-V), so the pure singlet's gap may differ much. It's probably about twice as large."}}, "in_ωB97X-D3(BJ)": {"parts": [{"part": "Re", "count": 1, "Hirshfeld_charge_e": 0.89, "Hirshfeld_spin": 1.51}, {"part": "F", "count": 3, "distances_Å": {"Re–F": 1.812}, "Hirshfeld_charge_e": -0.13, "Hirshfeld_spin": 0.06}, {"part": "F", "count": 2, "distances_Å": {"Re–F": 1.896}, "Hirshfeld_charge_e": -0.25, "Hirshfeld_spin": 0.16}], "angles_degrees": {"F–Re–F": [90, 120, 180]}, "zero_point_energy_eV": 0.309, "harmonic_wavenumbers_cm⁻¹": "155 158 190 190 224 227 229 659 663 759 760 768", "atoms_Å": "Re 0.000 0.000 0.000; F 0.193 1.183 -1.358; F 1.852 -0.395 -0.081; F -1.852 0.396 0.079; F -0.383 -1.734 -0.357; F 0.193 0.551 1.715"}}, {"species": "ReF5⁺", "spin": "doublet", "⟨S²⟩_in_ωB97M-V": 0.75, "starts_relaxed": {"by the learned potential": 24, "by DFT": 8}, "in_ωB97X-D3(BJ)": {"parts": [{"part": "Re", "count": 1, "Hirshfeld_charge_e": 1.2, "Hirshfeld_spin": 0.72}, {"part": "F", "count": 1, "distances_Å": {"Re–F": 1.754}, "Hirshfeld_charge_e": 0.01, "Hirshfeld_spin": -0.01}, {"part": "F", "count": 2, "distances_Å": {"Re–F": 1.815}, "Hirshfeld_charge_e": -0.09, "Hirshfeld_spin": 0.1}, {"part": "F", "count": 2, "distances_Å": {"Re–F": 1.775}, "Hirshfeld_charge_e": -0.02, "Hirshfeld_spin": 0.05}], "angles_degrees": {"F–Re–F": [89, 92, 112, 123, 124, 176]}, "zero_point_energy_eV": 0.336, "harmonic_wavenumbers_cm⁻¹": "38 88 226 246 263 270 300 754 758 787 835 848", "atoms_Å": "Re 0.000 0.000 0.000; F 0.139 0.875 -1.514; F 1.775 -0.381 0.023; F -1.786 0.311 0.095; F -0.336 -1.740 0.089; F 0.176 0.736 1.604"}}, {"species": "ReF5⁻", "spin": "quartet", "⟨S²⟩_in_ωB97M-V": 3.76, "spins_relaxed": ["doublet", "quartet"], "starts_relaxed": {"by the learned potential": 24, "by DFT": 15}, "in_ωB97X-D3(BJ)": {"parts": [{"part": "Re", "count": 1, "Hirshfeld_charge_e": 0.54, "Hirshfeld_spin": 2.43}, {"part": "F", "count": 2, "distances_Å": {"Re–F": 1.912}, "Hirshfeld_charge_e": -0.29, "Hirshfeld_spin": 0.13}, {"part": "F", "count": 2, "distances_Å": {"Re–F": 1.943}, "Hirshfeld_charge_e": -0.34, "Hirshfeld_spin": 0.12}, {"part": "F", "count": 1, "distances_Å": {"Re–F": 1.912}, "Hirshfeld_charge_e": -0.29, "Hirshfeld_spin": 0.07}], "angles_degrees": {"F–Re–F": [85, 87, 88, 92, 137, 175]}, "zero_point_energy_eV": 0.266, "harmonic_wavenumbers_cm⁻¹": "74 141 188 200 213 250 258 563 572 577 601 651", "atoms_Å": "Re 0.000 0.000 0.000; F 0.302 1.588 -1.021; F 1.875 -0.498 -0.104; F -1.914 0.334 0.071; F -0.413 -1.835 -0.346; F 0.314 1.106 1.527"}}], "notes_on_the_results": {"doubts": ["CCSD(T) is unsure, since its triples move it by 0.72 eV for the vertical ionisation energy.", "The methods disagree on the spin of ReF4⁻: the quintet is lower in PBE0-D3(BJ) and B2GP-PLYP-D3(BJ), by up to 0.10 eV. The relaxed ReF4⁻ is taken as the triplet in every method."]}, "run_times": ["ωB97X-D3(BJ) relaxations of a neutral species, with its vibrations, and its single points in four functionals and with spin–orbit coupling, and its ions at that structure, its Hartree–Fock orbitals and its dipole in small fields, in PySCF (6 atoms): 1,117 s on 8 vCPUs (AMD EPYC).", "CCSD(T) in a quadruple-zeta basis, in PySCF, 6 runs (6 atoms): 1,154 to 2,482 s each on 32 vCPUs (AMD EPYC).", "search over the ions' shapes, conformers and spins, with the learned potential OrbMol-v2, 2 runs (5 to 6 atoms): 24 s each on 4 vCPUs (AMD EPYC).", "ωB97X-D3(BJ) relaxations of a cation, with its vibrations, and its single points in four functionals and with spin–orbit coupling, in PySCF (6 atoms): 914 s on 8 vCPUs (AMD EPYC).", "ωB97X-D3(BJ) relaxations of an anion, with its vibrations, and its single points in four functionals and with spin–orbit coupling, in PySCF (6 atoms): 1,344 s on 8 vCPUs (AMD EPYC).", "ωB97X-D3(BJ) relaxations of a neutral species, with its vibrations, and its single points in four functionals and with spin–orbit coupling, and its ions at that structure, its Hartree–Fock orbitals and its dipole in small fields, in PySCF, 2 runs (1 to 5 atoms): 14 to 1,298 s each on 4 vCPUs (AMD EPYC).", "CCSD(T) in a quadruple-zeta basis, in PySCF, 6 runs (5 atoms): 600 to 1,399 s each on 16 vCPUs (AMD EPYC, Intel Xeon).", "ωB97X-D3(BJ) relaxations of a cation, with its vibrations, and its single points in four functionals and with spin–orbit coupling, in PySCF, 2 runs (1 to 5 atoms): 10 to 1,467 s each on 4 vCPUs (AMD EPYC).", "ωB97X-D3(BJ) relaxations of an anion, with its vibrations, and its single points in four functionals and with spin–orbit coupling, in PySCF, 2 runs (1 to 5 atoms): 13 to 2,013 s each on 4 vCPUs (AMD EPYC).", "CCSD(T) in a quadruple-zeta basis, in PySCF, 3 runs (1 atoms): 7 to 8 s each on 4 vCPUs (AMD EPYC)."]}